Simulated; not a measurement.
{"formula": "LiTaIr2", "space_group": "Fm-3m", "property": "optical response and colour of a metal", "method": {"name": "r²SCAN", "program": "dft", "known_error": "In our tests on 21 metals, its reflectance near 633 nm missed the measured one by 4 percentage points in the median, but by 19 to 28 in copper, TiN and AuAl₂, and in an earlier test by 38 in VN."}, "notes": ["The spectrum is that of independent particles, without local fields or spin–orbit coupling. The free electrons' damping isn't calculated, but taken as 0.1 eV. The transitions between bands are smeared by 0.1 eV, and their lifetimes, which would smooth peaks and dips, are left out.", "A reflectance is a flat surface's at normal incidence, and the colour is that of its mirror reflection in daylight. They and ε are means over polarisations. The film is free-standing and has that mean ε, and the sunlight is AM1.5G. The sphere is far smaller than the wavelength, and a value for a range is a mean over photon energy. The dip is the lowest clear local minimum from 390 to 750 nm, and its place is only rough."], "caution": "Some of these results are doubtful; see the notes after them.", "values": {"unscreened_plasma_energy_of_free_electrons_eV": null, "lowest_plasmon_eV": null, "interband_onset_eV": null, "reflectance_percent": {"450 nm": 37, "550 nm": 51, "633 nm": 63, "650 nm": 64}, "permittivity_at_633_nm": {"ε1": -7.8, "ε2": 23}, "dip_in_reflectance": {"wavelength_nm": 480, "reflectance_percent": 35}, "interband_ε2": {"0.5 eV": 60, "0.75 eV": 54, "1 eV": 55, "1.25 eV": 53, "1.5 eV": 47, "2 eV": 22, "3 eV": 26, "5 eV": 13}, "plasmonic_quality_−ε1/ε2_at_633_nm": 0.33, "colour_CIELAB": {"L*": 77, "a*": 9, "b*": 14, "C*": 17}, "sunlight_absorbed_by_an_opaque_piece_percent": 41, "daylight_through_a_10_nm_film_percent": 30, "absorption_of_a_small_sphere_in_water_um2_per_um3": {"400 to 700 nm": 12, "700 to 1350 nm": 2.9}, "mean_interband_ε2_from_800_to_2500_nm": 53}, "structure": {"cell": {"a": 6.116}, "sites": [["Li", "4a", 0, 0, 0], ["Ta", "4b", 0.5, 0.5, 0.5], ["Ir", "8c", 0.25, 0.25, 0.25]], "relaxed_in": "r²SCAN", "starting_structure": "a calculated one from the Materials Project"}, "ground_state": {"method": "r²SCAN", "program": "dft", "energy_above_hull_meV_per_atom": 0, "magnetic_order": "none"}, "notes_on_the_results": {"notes": ["In this method it is a semimetal, whose few free carriers depend on how the Fermi level is smeared. Their plasma energy comes out about 1.5 eV, which is too rough to count as a value, and the plasmon gets none either.", "Up to 8 eV, the mean ε₂ of the transitions between bands has local peaks of 27 at 3.1 eV and 22 at 4.4 eV. It is already over 1 at 0.3 eV, the lowest energy that is looked at, so no onset is given.", "Between 0.5 and 5 eV, a small sphere of it in water absorbs with its most prominent peak at 2.37 eV, where its cross-section for each volume is 20 μm² per μm³ and ε is 0.40 + 11i. By 5 eV that cross-section has risen further, to 40. The sphere's plasmon needs ε₁ near −3.5 and a small ε₂."]}, "run_times": {"this_property": ["r²SCAN single point with independent-particle optics (4 atoms, 1,024 k-points, 60 bands, k·p interpolation between the k-points): 22 s on 4 vCPUs (Intel Xeon)."]}}